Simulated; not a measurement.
{"formula": "Cr4Mn", "space_group": "C2/m", "property": "orbital make-up of the electronic states", "method": {"name": "r²SCAN, with Löwdin's projections of the states", "program": "our DFT code", "known_error": "In our tests on 61 crystals, our DFT code and VASP agreed within 0.05 eV on a centre and 1 point on a share nine times in ten, but another choice of orbitals often changes a share by 10 to 60% of itself, and typically moves a centre by 0.1 eV, or by 0.3 for an early metal's d and 0.7 for a metal's p."}, "notes": ["Our DFT code projects the states on free atoms' orbitals, made orthogonal by Löwdin's method, and our own script averages over energy, so counts and shares are approximate.", "A shell's centre is the mean energy of the middle 80% of its filled states, over all its element's atoms, and its marks are the means around their 10% and 90% points. Its count includes its share of the bonds, so a formally empty shell has one too.", "Energies are from the Fermi level, and states are counted down to −12 eV, or −17 for Cr 3d. A shell may have gaps between its marks, so its centre is a mean and needn't be a level. Weight in a distant band can pull a mark far out, and the centre too.", "Densities of states are of both spins, and are converged to about 5%, except beside narrow peaks and in dips. Those at the Fermi level are averaged over about 0.1 eV, so beside a steep edge they take in its tail.", "The rest of the states lies in shells that aren't named, such as most elements' outer s, or in no orbital, as between the atoms. Most metals' empty p shells aren't projected on, so their neighbours' counts and shares take in part of that weight.", "The remaining notes are on the crystal's structure and ground state.", "Another structure of this formula, one from Alexandria in space group I4/m, lies 13 meV per atom below the crystal.", "r²SCAN puts the magnetic metals Cr, Fe and Co too low in energy beside many of their compounds, so one that has been made can seem unstable, most of all where that element is among its competing phases.", "r²SCAN can give a metal moments that are too large, or that the real one lacks, and can choose the wrong order.", "r²SCAN's large moments on Cr made several metals' volumes over 5% too large in our tests."], "values": {"filled_shells": {"Cr 3d": {"electrons_per_atom": 5.0, "centre_eV": -2.59, "lower_mark_eV": -4.1, "upper_mark_eV": -1.4}, "Mn 3d": {"electrons_per_atom": 5.6, "centre_eV": -3.47, "lower_mark_eV": -4.5, "upper_mark_eV": -1.6}}, "states_at_the_fermi_level_per_eV_per_atom": 0.76, "mean_states_per_eV_per_atom_in_ranges_from_the_fermi_level": {"−1.5 to 0 eV": 0.43, "−0.3 to 0 eV": 0.6, "0 to 0.3 eV": 0.69, "0 to 1.5 eV": 1.31}, "shares_at_the_fermi_level_percent": {"Cr 3d": 56, "Mn 3d": 24, "the rest": 20}, "states_at_the_fermi_level_per_eV_per_atom_of_its_element": {"Cr 3d": 0.53, "Mn 3d": 0.9}}, "structure": {"cell": {"a": 12.408, "b": 4.207, "c": 2.599, "beta": 96.67}, "sites": [["Cr", "4i", 0.2012, 0, 0.8061], ["Cr", "4i", 0.3998, 0, 0.5948], ["Mn", "2a", 0, 0, 0]], "relaxed_in": "r²SCAN", "starting_structure": "a calculated one from the Alexandria database"}, "ground_state": {"method": "r²SCAN", "program": "our DFT code", "energy_above_hull_meV_per_atom": 48, "magnetic_order": "antiferromagnetic"}, "notes_on_the_results": {"notes": ["Within 1.5 eV of the Fermi level the density of states, per eV and atom and averaged over about 0.1 eV, is highest (2.40) at the upper end of that range. Within 1.5 eV of the Fermi level it is lowest (0.11) at −0.55 eV."]}, "run_times": {"this_property": ["Our DFT code, r²SCAN single point with density of states (10 atoms, 567 k-points, 3,757-point k-mesh for the density of states, spin-polarised): 2.0 min on 16 vCPUs (AMD EPYC)."]}}